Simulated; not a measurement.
{"title": "SiH₂Cl₂(g) + H* → SiH₂Cl* + HCl(g), at a surface Ga atom on H-covered GaN(0001)", "sort": "exchange with a surface group", "process": "epitaxy on GaN from the vapour, or its doping, pretreatment or contamination", "equation": "SiH₂Cl₂(g) + H* → SiH₂Cl* + HCl(g)", "surface": "H-covered GaN(0001): the face that ends in Ga. Three top atoms in four bear H. The site is a surface Ga atom. In the equation, * marks a group on the surface.", "molecules": ["dichlorosilane"], "series": [{"series": "exchange with a surface group, as the reaction changes (crystal: GaN; face: (0001); cover of the other sites: H; at a surface Ga atom, with one top atom in four uncovered)", "what_changes": "the reaction", "here": "SiH₂Cl₂(g) + H* → SiH₂Cl* + HCl(g)"}, {"series": "exchange with a surface group, as the crystal changes (reaction: SiH₂Cl₂(g) + H* → SiH₂Cl* + HCl(g); face: (0001); cover of the other sites: H)", "what_changes": "the crystal", "here": "GaN, at a surface Ga atom, with one top atom in four uncovered"}, {"series": "exchange with a surface group, as the face changes (reaction: SiH₂Cl₂(g) + H* → SiH₂Cl* + HCl(g); crystal: GaN; cover of the other sites: H)", "what_changes": "the face", "here": "(0001), at a surface Ga atom, with one top atom in four uncovered"}], "method": {"slab": "The slab has 8 atomic layers, and was built at the bulk's r²SCAN+rVV10 lattice constants. Its lowest two layers are held, as is the underside's ending of H on three dangling bonds in four and BF₃ on the fourth. The top's reconstruction and cover were chosen, and weren't tested against others. For this record DFT relaxed all but the 45 held atoms of the slab's 126 (Ga₄₈B₃N₄₈H₁₈F₉), in a periodic cell of 11.01 by 11.01 Å at 120° (1.05 nm²) that is 27.5 Å high.", "dft": "Plane-wave PAW DFT in our DFT code, with a cutoff of 570 eV (around which the plane waves fade out), a 2×2 mesh of k-points shifted from Γ by 0.5 and 0.5 of a step, Gaussian smearing of 0.02 eV and a dipole correction. Each gas is one molecule in a box, at the same cutoff. Structures were converged on r²SCAN+rVV10's own forces, to 0.03 eV/Å unless a doubt says otherwise, by our optimiser, in which a learned potential only chooses the next point. Each energy is then a single point with a search for lower electronic states, magnetic ones included. The values in HSE06-D3(BJ), rev-vdW-DF2, RPBE and ωB97M-V are such single points on r²SCAN+rVV10's structures, and not those methods' own minima or saddles. RPBE has no dispersion term, so can put a state that dispersion binds, as it does a large adsorbed molecule, far too high.", "search": "Paths were searched with the potential PET-MAD (PET-MAD-S 1.6, learned from r²SCAN without spin), with D3(BJ) added. From 2 choices of reacting atoms it relaxed 112 poses with the bonds half made, tried to climb from 16 of them to saddles, and drove the bonds from 10 other starts, and found 10 paths, repeats included. The choices were of these sorts: the molecule's Cl atom bonds to the surface group's H atom, and the rest of the molecule stays on the surface; the molecule's Si atom gives one of its own H atoms to the leaving group, and takes the surface's. 3 of the lowest paths were then tried in DFT. The record gives one that runs downhill from the gas if there is one, and otherwise the lowest, preferring those without side reactions. Each saddle has a negative curvature in DFT, and was followed down on both sides. A lower path, or another reaction altogether, may exist. Any barrier between the gas and the path's start wasn't searched for in DFT.", "zero_point_terms": "They are harmonic, from the vibrations of 10 atoms at and around the reacting bonds, with all the others held. Each is for r²SCAN+rVV10's own states, and needn't suit a method whose value is between others.", "warnings": "The optimiser's points go through the program's interface for dynamics, which can warn of a trajectory's energy whenever the search jumps to an unrelated structure. A real change of electronic state at a given structure shows against its single point, and is then listed as a doubt."}, "known_errors": ["This sort of step hasn't been checked against measurements. Where 17 of our saddles' energies from the gas were set against experiments, mostly for small molecules on silicon and metals, r²SCAN+rVV10 was off by 0.38 eV on average (70% of their mean size), and too low in 16. On the same structures the error was 0.30 eV (55%) in rev-vdW-DF2, 0.28 eV (51%) in RPBE.", "In 94 random steps of this kind, a second search with two to four times the tries found a path more than 0.1 eV lower, or one with no barrier, in 6, where barriers averaged 1.0 eV. Six slower ones hadn't ended, and neither search can find a mechanism that wasn't among its routes.", "On our structures, mostly of non-metals, VASP's single points repeated 133 of r²SCAN+rVV10's barriers to 0.008 eV on average (1% of their mean size), and 159 reaction energies to 0.012 eV (1%). A finer k-mesh moved such values by under 0.01 eV on average (under 1%), and by 0.17 eV at most.", "Energies are electronic ones, extrapolated to no smearing, with no zero-point, thermal or entropy terms and no spin–orbit coupling. They hold for this slab and coverage, and the slab's size wasn't varied for this case."], "doubts": ["Some of these results are doubtful; see the notes after them."], "reacting_bonds": {"site_and_mechanism": "the molecule's Cl atom bonds to the surface group's H atom, and the rest of the molecule stays on the surface", "bonds_to_form": ["Cl128–H125"], "bonds_to_break": ["Si127–Cl128", "Ga6–H125"], "pairs_that_the_search_drew_together": ["Si127–Ga6"]}, "outcome": "Two saddles were found on the path. The path's largest rise is from intermediate 1 to the products apart.", "values": [{"quantity": "barrier", "definition": "The energy of saddle 2 less that of intermediate 1. It's the path's largest rise from a minimum to a later saddle.", "eV": {"r²SCAN+rVV10": 1.06, "HSE06-D3(BJ)": 1.06, "rev-vdW-DF2": 0.99, "RPBE": 1.12, "ωB97M-V": 1.32}, "agreement": "The slab's 4 methods with dispersion span 0.33 eV, or 31% of r²SCAN+rVV10's value.", "zero_point_term_to_add_eV": {"r²SCAN+rVV10": -0.09}}, {"quantity": "saddle's energy from the gas", "definition": "The energy of saddle 2 less that of the reactants apart. It's negative where the saddle lies below the gas's level.", "eV": {"r²SCAN+rVV10": 0.17, "HSE06-D3(BJ)": 0.01, "rev-vdW-DF2": 0.24, "RPBE": 1.2, "ωB97M-V": 0.38}, "agreement": "The slab's 4 methods with dispersion agree on the sign, and span 0.37 eV, or 218% of r²SCAN+rVV10's value. RPBE, without dispersion, has the same sign as r²SCAN+rVV10.", "zero_point_term_to_add_eV": {"r²SCAN+rVV10": -0.07}}, {"quantity": "reverse barrier, out of an earlier well", "definition": "The energy of saddle 1 less that of intermediate 1. It's the largest such rise on the way back from the path's end. Intermediate 1 comes before the step's own change is complete, and from the path's end back to it the largest rise is only 0.33 eV in r²SCAN+rVV10.", "eV": {"r²SCAN+rVV10": 0.63, "HSE06-D3(BJ)": 0.65, "rev-vdW-DF2": 0.6, "RPBE": 0.57, "ωB97M-V": 0.74}, "agreement": "The slab's 4 methods with dispersion span 0.14 eV, or 22% of r²SCAN+rVV10's value.", "zero_point_term_to_add_eV": {"r²SCAN+rVV10": -0.01}}, {"quantity": "largest rise", "definition": "Each method's own largest rise from one state to a later one, between the reactants and the products, among the states that it calculated. In r²SCAN+rVV10 it's from intermediate 1 to the products apart.", "eV": {"r²SCAN+rVV10": 1.63, "HSE06-D3(BJ)": 1.55, "rev-vdW-DF2": 1.42, "RPBE": 1.2, "ωB97M-V": 1.62}, "agreement": "The slab's 4 methods with dispersion span 0.21 eV, or 13% of r²SCAN+rVV10's value.", "zero_point_term_to_add_eV": {"r²SCAN+rVV10": -0.08}}, {"quantity": "adsorption energy", "definition": "The energy of the path's start less that of the reactants apart. It's negative where the gas binds, before it reacts. Only places near the reacting sites were searched.", "eV": {"r²SCAN+rVV10": -0.71, "HSE06-D3(BJ)": -0.84, "rev-vdW-DF2": -0.6, "RPBE": 0.11, "ωB97M-V": -0.8}, "agreement": "The slab's 4 methods with dispersion agree on the sign, and span 0.24 eV, or 34% of r²SCAN+rVV10's value. RPBE, without dispersion, has the opposite sign to r²SCAN+rVV10.", "zero_point_term_to_add_eV": {"r²SCAN+rVV10": 0.02}}, {"quantity": "reaction energy", "definition": "The energy of the products apart less that of the reactants apart. It's negative where the step releases energy. The surface after was relaxed from this path's end, and may not be in its lowest form.", "eV": {"r²SCAN+rVV10": 0.73, "HSE06-D3(BJ)": 0.5, "rev-vdW-DF2": 0.67, "RPBE": 1.0, "ωB97M-V": 0.69}, "agreement": "The slab's 4 methods with dispersion agree on the sign, and span 0.23 eV, or 32% of r²SCAN+rVV10's value. RPBE, without dispersion, has the same sign as r²SCAN+rVV10.", "zero_point_term_to_add_eV": {"r²SCAN+rVV10": -0.06}}, {"quantity": "reaction energy to the lowest product found", "definition": "The same equation's energy, to the lowest product of a separate search over sites and conformers, which a learned potential proposed and DFT relaxed. No path to that product was calculated. This case's series take this value. In it Ga6 is bonded to N17, N16, N20 and Si127; Ga10 is bonded to N24, N22 and N20; Si127 is bonded to H130, H131, Cl129 and Ga6. It's also held by Ga1–Cl129.", "eV": {"r²SCAN+rVV10": 0.07, "HSE06-D3(BJ)": -0.17, "rev-vdW-DF2": 0.09, "RPBE": 0.66, "ωB97M-V": -0.02}, "agreement": "The slab's 4 methods with dispersion disagree on the sign, and span 0.26 eV. RPBE, without dispersion, has the same sign as r²SCAN+rVV10."}, {"quantity": "reaction energy before anything leaves", "definition": "The energy of the path's end less that of the reactants apart.", "eV": {"r²SCAN+rVV10": -0.16, "HSE06-D3(BJ)": -0.4, "rev-vdW-DF2": -0.1, "RPBE": 0.82, "ωB97M-V": -0.15}, "agreement": "The slab's 4 methods with dispersion agree on the sign, and span 0.30 eV, or 188% of r²SCAN+rVV10's value. RPBE, without dispersion, has the opposite sign to r²SCAN+rVV10.", "zero_point_term_to_add_eV": {"r²SCAN+rVV10": 0.0}}, {"quantity": "desorption energy of what leaves", "definition": "The energy of the products apart less that of the path's end. It includes the surface's relaxation afterwards, and no barrier to it was searched for.", "eV": {"r²SCAN+rVV10": 0.9, "HSE06-D3(BJ)": 0.9, "rev-vdW-DF2": 0.77, "RPBE": 0.18, "ωB97M-V": 0.84}, "agreement": "The slab's 4 methods with dispersion agree on the sign, and span 0.13 eV, or 14% of r²SCAN+rVV10's value. RPBE, without dispersion, has the same sign as r²SCAN+rVV10.", "zero_point_term_to_add_eV": {"r²SCAN+rVV10": -0.05}}], "rate_constants": {"about": "log₁₀ of rates in s⁻¹ over one saddle at one site, by harmonic transition-state theory. Each takes its method's energies, and r²SCAN+rVV10's quantum vibrations of the atoms that the zero-point terms cover, with those under 50 cm⁻¹ raised to that. The spread is that of the methods with dispersion. It isn't the whole error, since tunnelling, other paths, anharmonic motion and the other atoms' entropy are left out. None is given where a barrier is too low for the theory, or from a molecule that the method binds by under 3kT. They haven't been checked against measurements, and aren't rates of growth or etching.", "tables": [{"of": "From the gas over saddle 2. It's for a free site and an ideal gas at 1 Torr, and holds while adsorbed molecules mostly desorb again. None is given where they would mostly fill the site. The products lie above this saddle, so the whole step can be far slower.", "rates": [{"celsius": 700, "log10_per_second": {"r²SCAN+rVV10": 0.6, "HSE06-D3(BJ)": 1.4, "rev-vdW-DF2": 0.2, "RPBE": -4.8, "ωB97M-V": -0.5}, "spread_in_decades": 1.9}, {"celsius": 900, "log10_per_second": {"r²SCAN+rVV10": 0.9, "HSE06-D3(BJ)": 1.5, "rev-vdW-DF2": 0.5, "RPBE": -3.6, "ωB97M-V": -0.1}, "spread_in_decades": 1.6}, {"celsius": 1100, "log10_per_second": {"r²SCAN+rVV10": 1.1, "HSE06-D3(BJ)": 1.7, "rev-vdW-DF2": 0.8, "RPBE": -2.7, "ωB97M-V": 0.3}, "spread_in_decades": 1.4}]}, {"of": "From intermediate 1 over saddle 2. The products lie above this saddle, so the whole step can be far slower.", "rates": [{"celsius": 700, "log10_per_second": {"r²SCAN+rVV10": 7.1, "HSE06-D3(BJ)": 7.1, "rev-vdW-DF2": 7.5, "RPBE": null, "ωB97M-V": 5.8}, "spread_in_decades": 1.7}, {"celsius": 900, "log10_per_second": {"r²SCAN+rVV10": 8.0, "HSE06-D3(BJ)": 8.0, "rev-vdW-DF2": 8.3, "RPBE": null, "ωB97M-V": 6.9}, "spread_in_decades": 1.4}, {"celsius": 1100, "log10_per_second": {"r²SCAN+rVV10": 8.7, "HSE06-D3(BJ)": 8.7, "rev-vdW-DF2": 8.9, "RPBE": null, "ωB97M-V": 7.7}, "spread_in_decades": 1.2}]}, {"of": "Backwards from intermediate 1 over saddle 1.", "rates": [{"celsius": 700, "log10_per_second": {"r²SCAN+rVV10": 8.6, "HSE06-D3(BJ)": 8.5, "rev-vdW-DF2": 8.8, "RPBE": 8.9, "ωB97M-V": 8.0}, "spread_in_decades": 0.8}, {"celsius": 900, "log10_per_second": {"r²SCAN+rVV10": 9.1, "HSE06-D3(BJ)": 9.0, "rev-vdW-DF2": 9.3, "RPBE": 9.4, "ωB97M-V": 8.6}, "spread_in_decades": 0.7}, {"celsius": 1100, "log10_per_second": {"r²SCAN+rVV10": 9.5, "HSE06-D3(BJ)": 9.4, "rev-vdW-DF2": 9.6, "RPBE": 9.7, "ωB97M-V": 9.1}, "spread_in_decades": 0.5}]}]}, "states": {"about": "All of these are r²SCAN+rVV10's, unless a key names another method. An atom's number is its place in the cell, and a bonded neighbour is any atom within about 1.3 times the sum of the covalent radii, which at a saddle can be a mere contact. Energies count from the surface before the step, with any arriving gas far away. An imaginary wavenumber is from DFT's curvature along a direction that the optimiser's model gave, so its size is a lower limit. Stiff vibrations are the harmonic ones above 1300 cm⁻¹, of the atoms around the reacting bonds alone. A slab's gap and edges are those of the whole thin slab at its k-points, surface states and underside included, so they aren't the material's own. Those points omit Γ, so they can overstate even the slab's gap, and serve only to compare states. Where a molecule has no bound empty level, its LUMO is a state of its box. The dipole is the whole cell's, and is positive where its positive end is on top.", "in_order": [{"state": "the surface before the step", "is": "a minimum", "lengths_Å": {"Ga6–H125": 1.55}, "stiff_vibrations_per_cm": [1991], "bonded_neighbours_Å": {"Ga6": "H125 1.55, N17 1.96, N16 1.98, N20 1.99", "H125": "Ga6 1.55"}, "bader_charges_e": {"Ga6": 1.49, "H125": -0.37}, "gap_eV": {"r²SCAN+rVV10": 3.24, "HSE06-D3(BJ)": 4.14}, "band_edges_from_the_vacuum_eV": {"r²SCAN+rVV10": {"highest_filled": -7.14, "lowest_empty": -3.9}, "HSE06-D3(BJ)": {"highest_filled": -7.67, "lowest_empty": -3.53}}, "dipole_e_Å": 0.63}, {"state": "the arriving gas", "is": "a molecule of SiH₂Cl₂", "lengths_Å": {"Si127–Cl128": 2.04}, "stiff_vibrations_per_cm": [2268, 2280], "bonded_neighbours_Å": {"Si127": "H131 1.47, H130 1.47, Cl128 2.04, Cl129 2.04", "Cl128": "Si127 2.04"}, "bader_charges_e": {"Si127": 2.91, "Cl128": -0.78}, "homo_lumo_gap_eV": {"r²SCAN+rVV10": 7.38, "HSE06-D3(BJ)": 8.03}}, {"state": "the path's start", "is": "a minimum", "energy_eV": -0.71, "lengths_Å": {"Cl128–H125": 3.35, "Si127–Cl128": 2.12, "Ga6–H125": 1.56, "Si127–Ga6": 3.96}, "stiff_vibrations_per_cm": [1951, 2297, 2331], "bonded_neighbours_Å": {"Ga6": "H125 1.56, N17 1.95, N16 1.97, N20 1.97", "H125": "Ga6 1.56", "Si127": "H131 1.47, H130 1.47, Cl129 2.04, Cl128 2.12", "Cl128": "Si127 2.12, Ga1 2.56"}, "bader_charges_e": {"Ga6": 1.51, "H125": -0.41, "Si127": 2.87, "Cl128": -0.75, "sum over the atoms from the gas": 0.04}, "gap_eV": {"r²SCAN+rVV10": 3.27, "HSE06-D3(BJ)": 4.17}, "dipole_e_Å": 0.94, "other_bonds_since_the_reactants": "Ga1–Cl128 formed"}, {"state": "saddle 1", "is": "a saddle", "energy_eV": -0.26, "lengths_Å": {"Cl128–H125": 2.7, "Si127–Cl128": 2.47, "Ga6–H125": 1.69, "Si127–Ga6": 3.36}, "angles_deg": {"Si127–Cl128–H125": 38, "Ga6–H125–Cl128": 115}, "imaginary_wavenumber_per_cm": 163, "stiff_vibrations_per_cm": [1790, 2224, 2288], "bonded_neighbours_Å": {"Ga6": "H125 1.69, N17 1.91, N16 1.92, N20 1.94", "H125": "Ga6 1.69, Si127 1.69", "Si127": "H130 1.47, H131 1.48, H125 1.69, Cl129 2.06, Cl128 2.47", "Cl128": "Ga1 2.29, Si127 2.47"}, "bader_charges_e": {"Ga6": 1.58, "H125": -0.58, "Si127": 2.77, "Cl128": -0.64}, "gap_eV": {"r²SCAN+rVV10": 3.21, "HSE06-D3(BJ)": 4.09}, "dipole_e_Å": 0.63, "other_bonds_since_the_reactants": "Ga1–Cl128 formed"}, {"state": "intermediate 1", "is": "a minimum", "energy_eV": -0.9, "lengths_Å": {"Cl128–H125": 3.03, "Si127–Cl128": 3.9, "Ga6–H125": 1.88, "Si127–Ga6": 3.26}, "stiff_vibrations_per_cm": [2026, 2205, 2307], "bonded_neighbours_Å": {"Ga6": "H125 1.88, N16 1.89, N17 1.89, N20 1.91", "H125": "Si127 1.53, Ga6 1.88", "Si127": "H130 1.47, H131 1.48, H125 1.53, Cl129 2.02", "Cl128": "Ga1 2.18"}, "bader_charges_e": {"Ga6": 1.61, "H125": -0.67, "Si127": 2.84, "Cl128": -0.64}, "gap_eV": {"r²SCAN+rVV10": 3.24, "HSE06-D3(BJ)": 4.13}, "dipole_e_Å": 0.78, "other_bonds_since_the_reactants": "Ga1–Cl128 and H125–Si127 formed"}, {"state": "saddle 2", "is": "a saddle", "energy_eV": 0.17, "lengths_Å": {"Cl128–H125": 1.53, "Si127–Cl128": 3.33, "Ga6–H125": 2.21, "Si127–Ga6": 2.6}, "angles_deg": {"Si127–Cl128–H125": 19, "Ga6–H125–Cl128": 137}, "imaginary_wavenumber_per_cm": 503, "stiff_vibrations_per_cm": [2074, 2261], "bonded_neighbours_Å": {"Ga6": "N17 1.93, N16 1.94, N20 1.96, Si127 2.60", "H125": "Cl128 1.53", "Si127": "H130 1.47, H131 1.50, Cl129 2.05, Ga6 2.60", "Cl128": "H125 1.53, Ga1 2.36"}, "bader_charges_e": {"Ga6": 1.41, "H125": 0.16, "Si127": 2.04, "Cl128": -0.43}, "gap_eV": {"r²SCAN+rVV10": 3.28, "HSE06-D3(BJ)": 4.18}, "dipole_e_Å": 0.74, "other_bonds_since_the_reactants": "Ga1–Cl128 formed"}, {"state": "the path's end", "is": "a minimum", "energy_eV": -0.16, "lengths_Å": {"Cl128–H125": 1.35, "Si127–Cl128": 3.76, "Ga6–H125": 3.54, "Si127–Ga6": 2.43}, "stiff_vibrations_per_cm": [2076, 2165, 2252], "bonded_neighbours_Å": {"Ga6": "N17 1.96, N16 1.97, N20 1.98, Si127 2.43", "H125": "Cl128 1.35", "Si127": "H130 1.48, H131 1.49, Cl129 2.12, Ga6 2.43", "Cl128": "H125 1.35, Ga1 2.50"}, "bader_charges_e": {"Ga6": 1.29, "H125": 0.39, "Si127": 1.92, "Cl128": -0.39}, "gap_eV": {"r²SCAN+rVV10": 3.29, "HSE06-D3(BJ)": 4.14}, "dipole_e_Å": 0.86, "other_bonds_since_the_reactants": "Ga1–Cl128 formed"}, {"state": "the surface after the step", "is": "a minimum", "lengths_Å": {"Si127–Ga6": 2.42}, "stiff_vibrations_per_cm": [2003, 2247], "bonded_neighbours_Å": {"Ga6": "N17 1.97, N16 1.98, N20 2.00, Si127 2.42", "Si127": "H130 1.48, H131 1.52, Cl129 2.06, Ga6 2.42"}, "bader_charges_e": {"Ga6": 1.24, "Si127": 2.0}, "gap_eV": {"r²SCAN+rVV10": 2.98, "HSE06-D3(BJ)": 3.77}, "band_edges_from_the_vacuum_eV": {"r²SCAN+rVV10": {"highest_filled": -7.02, "lowest_empty": -4.04}, "HSE06-D3(BJ)": {"highest_filled": -7.47, "lowest_empty": -3.71}}, "dipole_e_Å": 0.57}, {"state": "the leaving gas", "is": "a molecule of HCl", "lengths_Å": {"Cl128–H125": 1.28}, "stiff_vibrations_per_cm": [2972], "bonded_neighbours_Å": {"H125": "Cl128 1.28", "Cl128": "H125 1.28"}, "bader_charges_e": {"H125": 0.29, "Cl128": -0.29}, "homo_lumo_gap_eV": {"r²SCAN+rVV10": 7.77, "HSE06-D3(BJ)": 8.29}}]}, "structures": {"about": "Positions in Å of the reacting groups and the atoms that hold them, with the vacuum along +z. The slab is periodic in its plane, so two bonded atoms may be printed a cell apart. The minima and saddles are r²SCAN+rVV10's.", "the path's start": "Ga1 3.67 0.01 16.19; Ga6 3.65 3.17 16.47; N16 4.60 1.60 15.76; N17 1.83 3.17 15.76; N20 4.60 4.75 15.76; H125 3.67 3.16 18.03; Si127 3.68 1.53 20.08; Cl128 3.69 -0.11 18.75; Cl129 3.66 0.65 21.92; H130 4.93 2.26 19.91; H131 2.42 2.26 19.89", "saddle 1": "Ga1 3.67 0.01 16.31; Ga6 3.65 3.13 16.31; N16 4.62 1.58 15.73; N17 1.82 3.18 15.74; N20 4.59 4.74 15.79; H125 3.59 2.80 17.96; Si127 3.26 2.41 19.57; Cl128 3.69 0.18 18.60; Cl129 2.17 1.38 20.99; H130 4.66 2.55 20.01; H131 2.48 3.66 19.57", "saddle 2": "Ga1 3.66 0.00 16.26; Ga6 3.66 3.15 16.42; N16 4.61 1.60 15.75; N17 1.83 3.17 15.77; N20 4.60 4.74 15.76; H125 3.70 1.91 18.25; Si127 3.76 3.74 18.95; Cl128 3.67 0.43 18.59; Cl129 2.25 3.30 20.27; H130 5.03 3.55 19.66; H131 3.61 5.18 18.56", "the path's end": "Ga1 3.66 0.00 16.23; Ga6 3.66 3.19 16.51; N16 4.59 1.60 15.79; N17 1.85 3.17 15.78; N20 4.60 4.76 15.73; H125 3.05 0.96 19.19; Si127 3.91 3.62 18.89; Cl128 3.70 -0.13 18.73; Cl129 2.47 2.62 20.09; H130 5.17 3.22 19.54; H131 3.67 5.07 19.15"}, "notes_on_the_results": {"doubts": ["This path's product lies 0.7 eV above the lowest that was found in r²SCAN+rVV10, so the rise to it is this path's alone, and the step's may be far lower.", "The barrier counts from a well 0.18 eV below the whole adsorbed gas, in which a ligand has passed to the surface (Ga1–Cl128 formed). It isn't that of a direct exchange."]}, "run_times": ["relaxations with the learned potential PET-MAD and D3(BJ) (126 atoms): 36 s on 8 vCPUs (AMD EPYC).", "search for the step's paths with the learned potential PET-MAD and D3(BJ), 2 runs (131 atoms): 3,684 to 4,724 s each on 16 vCPUs (AMD EPYC, Intel Xeon).", "r²SCAN+rVV10 relaxation in our DFT code, with the learned potential PET-MAD choosing the steps, 7 runs (126 to 131 atoms): 61 to 145 s each on 16 vCPUs (AMD EPYC, Intel Xeon).", "r²SCAN+rVV10 single point in our DFT code, with a search for lower electronic states, 12 runs (126 to 131 atoms): 111 to 839 s each on 16 vCPUs (AMD EPYC, Intel Xeon).", "r²SCAN+rVV10 relaxation of a molecule in our DFT code, with the learned potential PET-MAD choosing the steps, 2 runs (2 to 5 atoms): 12 to 145 s each on 8 vCPUs (AMD EPYC, Intel Xeon).", "r²SCAN+rVV10 single point of a molecule in our DFT code, with a search for lower electronic states, 2 runs (2 to 5 atoms): 28 to 145 s each on 8 vCPUs (Intel Xeon).", "r²SCAN+rVV10 search for saddles and their ends in our DFT code, with the learned potential PET-MAD choosing the steps, 3 runs (131 atoms): 1,072 to 4,182 s each on 16 vCPUs (AMD EPYC, Intel Xeon).", "search for the lowest product with the learned potential PET-MAD and D3(BJ), 2 runs (131 atoms): 295 to 324 s each on 16 vCPUs (AMD EPYC).", "rev-vdW-DF2 single point in our DFT code, with a search for lower electronic states, 3 runs (126 to 129 atoms): 79 to 164 s each on 16 vCPUs (AMD EPYC).", "RPBE single point in our DFT code, with a search for lower electronic states, 3 runs (126 to 129 atoms): 74 to 91 s each on 16 vCPUs (AMD EPYC).", "HSE06-D3(BJ) single point in our DFT code, with a search for lower electronic states, 2 runs (129 atoms): 28 to 32 s each on one H100.", "ωB97M-V single point in our DFT code, with a search for lower electronic states, 2 runs (129 atoms): 74 to 84 s each on one H100.", "rev-vdW-DF2 single point of a molecule in our DFT code, with a search for lower electronic states, 2 runs (2 to 5 atoms): 17 to 22 s each on 8 vCPUs (AMD EPYC, AMD EPYC 9755).", "RPBE single point of a molecule in our DFT code, with a search for lower electronic states, 2 runs (2 to 5 atoms): 7 to 13 s each on 8 vCPUs (AMD EPYC).", "HSE06-D3(BJ) single point of a molecule in our DFT code, with a search for lower electronic states, 2 runs (2 to 5 atoms): 16 to 30 s each on 8 vCPUs (AMD EPYC, AMD EPYC 9755).", "ωB97M-V single point of a molecule in our DFT code, with a search for lower electronic states, 2 runs (2 to 5 atoms): 64 to 71 s each on 8 vCPUs (AMD EPYC, AMD EPYC 9755).", "HSE06-D3(BJ) single point in our DFT code, with a search for lower electronic states (126 atoms): 25 s on one H200.", "ωB97M-V single point in our DFT code, with a search for lower electronic states (126 atoms): 67 s on one H200.", "rev-vdW-DF2 single points on 6 structures in our DFT code, with a search for lower electronic states (131 atoms): 844 s on 16 vCPUs (Intel Xeon).", "RPBE single points on 6 structures in our DFT code, with a search for lower electronic states (131 atoms): 1,675 s on 16 vCPUs (Intel Xeon).", "HSE06-D3(BJ) single points on 6 structures in our DFT code, with a search for lower electronic states (131 atoms): 164 s on one H100.", "ωB97M-V single points on 6 structures in our DFT code, with a search for lower electronic states (131 atoms): 411 s on one H100.", "r²SCAN+rVV10 force constants by finite differences in our DFT code, 7 runs (126 to 131 atoms): 372 to 2,006 s each on 16 vCPUs (AMD EPYC, Intel Xeon, Intel Xeon 6975P-C).", "r²SCAN+rVV10 force constants by finite differences in our DFT code, 2 runs (2 to 5 atoms): 57 to 119 s each on 8 vCPUs (AMD EPYC 9755, Intel Xeon)."]}